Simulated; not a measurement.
{"formula": "Na2MnSn2S6", "space_group": "C2/m", "property": "band gap", "method": {"name": "HSE06, without phonons or spin–orbit coupling, but for the values that name the coupling", "program": "dft", "known_error": "In our tests on eight chalcogenides of divalent manganese, HSE06 missed the measured gap by 0.3 eV on average, and was about 1 eV too narrow in the one oxide."}, "notes": ["Whether the gap is direct is judged in the zone of the magnetic cell, which is twice as large as the crystal's primitive cell and folds its bands.", "That is with the moments along c, and is only an estimate, since a magnet's band edges may be other states in the two methods.", "The remaining notes are on the crystal's structure and ground state.", "r²SCAN can choose the wrong magnetic order, or give one to a crystal that really has none."], "values": {"band_gap_eV": 1.81, "gap_type": "indirect", "least_direct_gap_eV": 1.88, "band_gap_with_spin_orbit_eV": 1.81}, "structure": {"cell": {"a": 6.448, "b": 11.168, "c": 7.104, "beta": 107.74}, "sites": [["Na", "4g", 0, 0.1646, 0], ["Mn", "2c", 0, 0, 0.5], ["Sn", "4h", 0, 0.332, 0.5], ["S", "4i", 0.2668, 0, 0.2925], ["S", "8j", 0.2395, 0.171, 0.7141]], "relaxed_in": "r²SCAN", "starting_structure": "a calculated one from the Alexandria database"}, "ground_state": {"method": "r²SCAN", "program": "dft", "energy_above_hull_meV_per_atom": 0, "band_gap_eV": 0.93, "band_gap_with_spin_orbit_eV": 0.94, "magnetic_order": "antiferromagnetic"}, "notes_on_the_results": {"notes": ["Spin–orbit coupling doesn't change the gap in r²SCAN on this structure, and so is taken not to change HSE06's."]}, "run_times": {"this_property": ["HSE06 single point with band energies (22 atoms, 18 k-points, bands at 9 k-points, spin-polarised): 1.7 min on 16 vCPUs (Intel Xeon)."]}}